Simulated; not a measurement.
{"formula": "Ga0.933Ir0.067As", "space_group": "F-43m", "property": "random alloy", "of": {"alloy": "Ga1-xIrxAs", "x": 0.067}, "method": {"name": "r²SCAN on a special quasirandom cell of 60 atoms, at 0 K and without the entropy of mixing", "program": "The DFT code, and icet 4.0 for the arrangement", "known_error": "We have no test on such alloys, and in our tests on eight alloys of two metals, the mixing energy missed the measured or fitted one by 17 meV per atom on average, and by 48 in Cu–Au."}, "notes": ["In our tests two codes' mixing energies differed by up to 1.3 meV per atom, which here would be 0.04 eV in the interaction parameter.", "The cell holds only 2 Ir atoms, so it is a rough stand-in for a random alloy.", "The distances are means over each shared site's 4 nearest atoms."], "caution": "Some of these results are doubtful; see the notes after them.", "values": {"mixing_energy_meV_per_atom": 36.1, "interaction_parameter_eV_per_shared_site": 1.16, "formation_energy_eV_per_atom": -0.39, "density_g_per_cm3": 5.61, "volume_Å3_per_atom": 22.62, "volume_above_vegards_law_percent": 0.2, "mean_nearest_neighbour_distances_Å": {"Ga–As": 2.46, "Ir–As": 2.38}}, "structure": {"cell": {"a": 5.657}, "sites": [[{"Ga": 0.933, "Ir": 0.067}, "4a", 0, 0, 0], ["As", "4c", 0.25, 0.25, 0.25]], "relaxed_in": "r²SCAN", "starting_structure": "one between the relaxed GaAs and IrAs, both begun in the structure of GaAs, which is a measured one from the Crystallography Open Database"}, "ground_state": {"method": "r²SCAN", "program": "dft", "energy_above_hull_meV_per_atom": 73}, "notes_on_the_results": {"notes": ["The cell has no gap in r²SCAN, so HSE06 wasn't run.", "By a learned potential, IrAs would distort in this structure and gain 109 meV per atom. Its energy and volume leave that out, while the alloy's cell was free to distort, so the mixing energy may be too low, and the departure from Vegard's law may be the distortion's.", "Among measured and predicted phases the hull is of GaAs (F-43m), IrAs2 (P2_1/c) and Ir3Ga5 (P-4n2), and lies 37 meV per atom below the end members in this structure, from which the mixing energy is taken.", "The mixing energy takes the end members on their usual meshes, and would be 36.9 meV per atom with them on the cell's own k-points. In our tests on small cells of metals, the k-points left errors of up to 4 meV per atom in the mixing energy.", "Neither end member was found to have moments, and the cell was calculated without spin. Another cell, which was started with parallel spins on Ir, gave a mixing energy of 36.3 meV per atom, at x = 0.0667.", "The structure is the supercell's average, in GaAs's symmetry, and the atoms lie up to 0.16 Å from its sites. A learned potential took the relaxation's first steps, and DFT finished it.", "The formation energy is relative to α-Ga, fcc Ir and black As (not its usual form)."]}, "run_times": {"this_property": ["r²SCAN single point, 2 runs (2 atoms): 4 s (9×9×9 k-mesh) and 11 s (6×6×6 k-mesh, spin-polarised) on 4 vCPUs (Intel Xeon).", "r²SCAN relaxation (2 atoms, 7×7×7 k-mesh, 4 steps): 10 s on 4 vCPUs (Intel Xeon).", "r²SCAN single point with band energies, 2 runs (2 atoms, 8×8×8 k-mesh): 6 s (bands at 2 k-points) and 14 s (bands at 96 k-points) on 4 vCPUs (Intel Xeon).", "The learned potential PET-MAD, first guess at the structure, which DFT may not use (2 atoms): 9 s on 4 vCPUs (AMD EPYC).", "r²SCAN single point, 7 runs (2 atoms): from 5 s (11×11×11 k-mesh, light settings) to 26 s (2,880 k-points) on 4 vCPUs, summing to 77 s.", "r²SCAN single point, 2 runs (60 atoms, 96 k-points): 3.7 min and 9.0 min (spin-polarised) on 16 vCPUs (AMD EPYC).", "r²SCAN relaxation, 4 runs (2 atoms): from 5 s (1,024 k-points, 2 steps) to 14 s (17×17×17 k-mesh, 3 steps) on 4 vCPUs (AMD EPYC), summing to 35 s.", "r²SCAN relaxation, 2 runs (60 atoms, 36 k-points): 3.2 min (4 steps) and 11 min (spin-polarised, 6 steps) on 16 vCPUs (AMD EPYC).", "r²SCAN single point with band energies (2 atoms, 10×10×10 k-mesh, bands at 177 k-points): 8 s on 4 vCPUs (AMD EPYC).", "r²SCAN single point with band energies, 3 runs (60 atoms, 48 k-points): from 2.5 min (bands at 14 k-points) to 8.3 min (bands at 125 k-points) on 16 vCPUs (AMD EPYC), summing to 15 min.", "The learned potential PET-OMat, relaxations of the shaken end members, with the choice of their supercell (60 atoms): 74 s on 4 vCPUs (AMD EPYC).", "icet and the learned potential PET-OMat, search for a special quasirandom structure, and its relaxation to start DFT from (60 atoms): 25 s on 4 vCPUs (AMD EPYC).", "r²SCAN relaxation, unconverged (60 atoms, 36 k-points, 6 steps): 6.4 min on 16 vCPUs (AMD EPYC).", "Together these used 13 vCPU-hours.", "Its runs, timed or not, include those on its pure end members."]}}